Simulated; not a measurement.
{"formula": "HfTaNiP", "space_group": "P2_1/m", "property": "relaxed structure and formation energy", "method": {"name": "r²SCAN", "program": "dft", "known_error": "On compounds other than oxides and halides in our tests, it missed measured formation enthalpies by 0.06 eV per atom and volumes by 1.6% on average. Its competing phases and elements may have used any of our builds. Put on one zero, their energies agreed within 0.13 meV per atom in nine of ten, but about one magnetic run in fifty ended in another state."}, "notes": ["A learned potential took the relaxation's first steps, and DFT finished it. No distortion of lower symmetry was looked for, except any that an order of spins or orbitals brings, so the crystal may be unstable against one.", "The values with spin–orbit coupling rest on a further run, with no atom moved. All the others leave it out.", "The hull is built from a list of measured and predicted phases of these elements, in the same method. Most of those were relaxed by a learned potential and then loosely by DFT, which in a few left the potential's cell as it was.", "In our tests the cohesive energies of 22 transition metals missed by 0.4 eV per atom on average, and a compound carries its elements' errors in proportion.", "The states at the Fermi level are averaged over about 0.1 eV.", "Our list of phases has no other structure of this formula, so none was compared."], "values": {"formation_energy_eV_per_atom": -0.882, "energy_above_hull_meV_per_atom": 50, "cohesive_energy_eV_per_atom": 6.47, "band_gap_eV": 0.0, "states_at_fermi_level_per_eV_per_atom": 0.6, "unenhanced_sommerfeld_coefficient_mJ_per_K2_per_mol_of_atoms": 1.41, "density_g_per_cm3": 12.34, "volume_Å3_per_atom": 15.11, "magnetic_order": "none", "formation_energy_with_spin_orbit_eV_per_atom": -0.883, "band_gap_with_spin_orbit_eV": 0.0, "states_at_fermi_level_with_spin_orbit_per_eV_per_atom": 0.6, "dimensions_of_bonding": 3, "is_polar": false, "nearest_neighbours_Å": {"Ni–P": 2.23, "Ta–P": 2.58, "Hf–Ni": 2.65}, "neighbours": {"Hf": "4 Ni (1 at 2.65, 2 at 2.68 and 1 at 2.77 Å), 3 P (2 at 2.66 and 1 at 2.81 Å), 6 Hf (2 at 3.17, 2 at 3.29 and 2 at 3.54 Å) and 2 Ta at 3.20 Å", "Ta": "4 P (2 at 2.58, 1 at 2.60 and 1 at 2.76 Å), 3 Ni (2 at 2.63 and 1 at 2.72 Å), 4 Ta (2 at 3.07 and 2 at 3.36 Å) and 2 Hf at 3.20 Å", "Ni": "2 P at 2.23 Å (105° apart), 3 Ta (2 at 2.63 and 1 at 2.72 Å) and 4 Hf (1 at 2.65, 2 at 2.68 and 1 at 2.77 Å)", "P": "2 Ni at 2.23 Å (105° apart), 4 Ta (2 at 2.58, 1 at 2.60 and 1 at 2.76 Å) and 3 Hf (2 at 2.66 and 1 at 2.81 Å)"}, "shortest_distances_of_other_pairs_Å": {"Ni–Ni": 3.54}, "lowest_mixture_of_other_formulas": [{"formula": "HfNiP", "space_group": "P-6m2", "share_of_atoms": 0.375, "formation_energy_eV_per_atom": -1.16, "structure_is_from": "Alexandria"}, {"formula": "Ta4NiP", "space_group": "P4/nbm", "share_of_atoms": 0.375, "formation_energy_eV_per_atom": -0.634, "structure_is_from": "our own calculations"}, {"formula": "Hf2NiP", "space_group": "P2_1/m", "share_of_atoms": 0.25, "formation_energy_eV_per_atom": -1.039, "structure_is_from": "the Materials Project"}], "energy_above_that_mixture_meV_per_atom": 50}, "structure": {"cell": {"a": 5.025, "b": 3.537, "c": 7.245, "beta": 110.1}, "sites": [["Hf", "2e", 0.2212, 0.25, 0.4261], ["Ta", "2e", 0.7342, 0.25, 0.9307], ["Ni", "2e", 0.635, 0.25, 0.2773], ["P", "2e", 0.1493, 0.25, 0.7942]], "relaxed_in": "r²SCAN", "before_relaxation": {"source": "a calculated one from the Open Quantum Materials Database", "space_group": "P2_1/m", "cell": {"a": 5.049, "b": 3.553, "c": 7.264, "beta": 110.27}, "sites": [["Hf", "2e", 0.2208, 0.25, 0.4255], ["Ta", "2e", 0.7346, 0.25, 0.9307], ["Ni", "2e", 0.6348, 0.25, 0.2787], ["P", "2e", 0.1484, 0.25, 0.7947]]}}, "notes_on_the_results": {"notes": ["Through its 3 P, Hf shares edges with 2 Hf and 1 Ta, and corners with 2 Hf (Hf–P–Hf 83°) and 10 Ta. Through its 4 P, Ta shares edges with 1 Hf and 4 Ta, and corners with 10 Hf and 4 Ta (Ta–P–Ta 87 to 139°). That count leaves out Ni.", "The formation energy is relative to hcp Hf, bcc Ta, ferromagnetic fcc Ni and black P (measured enthalpies usually start from red P or else from white P, which lies higher).", "No lower state came from starting with parallel or opposed spins."]}, "run_times": {"relaxation_and_ground_state": ["The learned potential PET-OMat, first guess at the structure, which DFT may not use (8 atoms): 6 s on 4 vCPUs (Intel Xeon).", "r²SCAN single point, 10 runs (8 atoms): from 18 s (270 k-points, light settings) to 56 s (270 k-points, spin-polarised, light settings) on 4 vCPUs (Intel Xeon), summing to 4.9 min.", "r²SCAN single point, 5 runs: from 14 s (16 atoms, 144 k-points, spin-polarised, light settings) to 30 s (16 atoms, 140 k-points, spin-polarised, light settings) on 16 vCPUs, summing to 1.9 min.", "r²SCAN relaxation (8 atoms, 320 k-points, 6 steps): 8 s on 16 vCPUs (AMD EPYC).", "r²SCAN single point with band energies (8 atoms, 378 k-points, bands at 504 k-points): 24 s on 16 vCPUs (Intel Xeon).", "r²SCAN single point with density of states (8 atoms, 144 k-points, 1,152-point k-mesh for the density of states): 7 s on 16 vCPUs (AMD EPYC).", "r²SCAN+SOC single point with density of states (8 atoms, 144 k-points, 1,152-point k-mesh for the density of states): 46 s on 16 vCPUs (Intel Xeon).", "Together these used 72 vCPU-minutes."]}}